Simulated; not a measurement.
{"formula": "Li2CaMg10", "space_group": "Fmmm", "property": "plasma frequency and Fermi velocity", "method": {"name": "r²SCAN", "program": "The DFT code and BoltzTraP2 26.3.1", "known_error": "In our tests on 28 metals, its plasma frequencies missed the measured ones by 13% in the median and were mostly too high, most of all in the magnets Fe and FeSn, at 1.7 and 2.6 times the measured."}, "notes": ["BoltzTraP2 interpolated the bands from 6141 irreducible k-points. The sums over the Fermi surface are at 300 K, without spin–orbit coupling. The plasma frequency is Drude's, unscreened. All electrons are taken to have one mean free path λ, which isn't calculated. Correlations that make electrons heavier are left out."], "values": {"plasma_frequency_eV": 5.03, "rms_fermi_velocity_1e5_m_per_s": 6.53, "resistivity_times_mean_free_path_1e-16_ohm_m2": 13.7, "lowest_plasma_frequency_eV": 4.76, "highest_plasma_frequency_eV": 5.19, "resistivity_times_mean_free_path_along_best_axis_1e-16_ohm_m2": 12.8, "resistivity_times_mean_free_path_along_worst_axis_1e-16_ohm_m2": 14.8}, "structure": {"cell": {"a": 5.77, "b": 14.436, "c": 14.736}, "sites": [["Li", "8d", 0.25, 0, 0.25], ["Ca", "4a", 0, 0, 0], ["Mg", "8e", 0.25, 0.25, 0], ["Mg", "16m", 0, 0.1056, 0.3892], ["Mg", "16m", 0, 0.175, 0.1778]], "relaxed_in": "r²SCAN", "starting_structure": "a calculated one from the Alexandria database"}, "ground_state": {"method": "r²SCAN", "program": "dft", "energy_above_hull_meV_per_atom": 27, "magnetic_order": "none"}, "notes_on_the_results": {"notes": ["The plasma frequency is 5.19 eV along a, 5.14 along b and 4.76 along c, with a root mean square of 5.03. On their own k-mesh, these sums have 0.54 states per eV and atom at the Fermi level.", "The resistivity times λ is 12.8 × 10⁻¹⁶ Ω m² along b, 13.5 along a and 14.8 along c, with a harmonic mean of 13.7."]}, "run_times": {"this_property": ["r²SCAN single point with band energies, 13 runs (13 atoms, 160 k-points): from 11 s (bands at 57 k-points) to 82 s (bands at 2,178 k-points) on 16 vCPUs (Intel Xeon), summing to 7.8 min.", "BoltzTraP2, band interpolation and Boltzmann transport, 5 runs (13 atoms, 8 bands): from 6 s (57 irreducible k-points) to 39 s (2,178 irreducible k-points) on 4 vCPUs (AMD EPYC), summing to 74 s.", "BoltzTraP2, band interpolation and Boltzmann transport (13 atoms, 8 bands, 6,141 irreducible k-points): 1.9 min on 32 vCPUs (AMD EPYC).", "Together these used 3.1 vCPU-hours."]}}